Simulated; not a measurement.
{"material": "amorphous SiO₂/largely crystalline HfO₂ with an oxide layer of 75% Al and 25% Li", "family": "dipole layers between amorphous silica and largely crystalline hafnia", "design": {"dopant": "Al", "codopant": "Li", "share": 25}, "added_cations_1e14_per_cm2": {"Al": 5.44, "Li": 1.81}, "method": "Learned potentials made this structure. NEP89 quenched the two films, and PET-MAD relaxed them, and then, with every mass set to 25 u, melted the middle of the stack at 5000 K, held it at 3200 K for 4.5 ps, cooled it to 1400 K in 9 ps and then to 100 K, and relaxed it. r²SCAN at 500 eV (PAW, Γ point, dipole correction) then relaxed it for up to 12 steps, towards 0.12 eV/Å. Atoms tagged 0 stayed where the potentials put them, and those tagged 2 moved as one body. The undoped stacks' and crystalline oxides' values were calculated beforehand in the DFT code, with the same PAW files. A threshold shift is the vacuum step of a blank, which is the same stack with a layer of HfO₂, less this stack's.", "check_against_measurements": "This method missed its check: for six elements, differences between mean shifts were 0.32 V off, where 0.25 was allowed and predicting no change gives 0.44. That supports a large change's direction, and not its size. The other quantities are unchecked. Measured with Al alone, in other stacks: +40 mV for each 10¹⁴/cm² (Suarez-Segovia et al., IEEE Electron Device Letters), and +0.12 V for 0.56 nm of its oxide (Zheng et al., IEEE Transactions on Electron Devices, 2022). No measured shift was compared for Li.", "limits": "There is no silicon channel, gate metal or fixed charge, and the layer was put at the interface by hand. The potentials have no explicit long-range electrostatics. PET-MAD's energies favour large dipoles more than r²SCAN's do, so it probably exaggerates differences between layers. The slab's free faces can set its gap. The melt's height is fixed by an assumed volume for each oxide, which the added thickness mostly repeats.", "note": "This is one small glass. Its step scatters from glass to glass by 0.6 to 1.2 V, depending on the layer, so only the mean of many is a prediction. A state's shares are as the DFT code divides it among the atoms, and another division would give other shares.", "zero_of_the_shifts": "The blank only adds HfO₂ to HfO₂, which should shift nothing, yet its vacuum step lies 0.26 ± 0.05 V from that of the stack with no layer, for an unknown cause. So the zero of these shifts is unsure by about that much, and those from the blank were mostly more negative than the measured ones.", "threshold_shift_of_all_cells_V": {"mean": -0.305, "standard_error": 0.081, "cells": 128, "mean_from_the_stack_with_no_layer": -0.041}, "r2SCAN": {"vacuum_step_hafnia_less_silica_eV": -1.357, "slab_gap_eV": 3.218, "highest_filled_state_shares": {"Si": 0.0, "O": 0.96, "Hf": 0.03, "Li": 0.0, "Al": 0.01}, "lowest_empty_state_shares": {"Si": 0.0, "O": 0.45, "Hf": 0.55, "Li": 0.0, "Al": 0.0}, "threshold_shift_V": -0.183, "largest_force_left_eV_per_angstrom": 0.065, "dopants": {"Al": {"effective_coordination_number": 3.77, "oxygen_bond_angstrom": 1.754, "share_of_its_oxygens_on_Si": 0.35, "share_of_its_oxygens_on_Hf": 0.65}, "Li": {"effective_coordination_number": 3.05, "oxygen_bond_angstrom": 1.996, "share_of_its_oxygens_on_Si": 0.57, "share_of_its_oxygens_on_Hf": 0.57}}, "Si_O_Si_bridges": 42, "oxygens_on_one_Si": 12, "O_O_bonds": 0}, "structure_from_the_learned_potentials": {"cell_angstrom": [10.5, 10.5, 29.0], "elements": "Si O Si O O O O Si Si Si O Si Si O O O O O Si O O O Si Si O O Si O O Si Si O Si O O O O O Si O O Si O O O O O Si Si O O O O Si Si O O O O O O Si Si O O O O Si O Si O O O Hf Hf O Hf Hf O Hf Hf O O O O O O O O O Hf Hf Hf O O O O O O O Hf Hf Hf Hf O O O O Hf O O O Hf O O Hf O O O O O Hf O O O O O Hf O O O O Hf O Hf Hf Hf Hf O O O O O Hf O Li Al Al Al O Al O Li O O Al O O O Al O O", "tags": "111110010000110110011101010101100001001110000101001011000001110010111011222111211211211111222111121211121212111112122212112122121112111112111221111111111111111111", "positions_angstrom": [[6.412, 6.896, 9.91], [0.512, 0.964, 12.47], [0.716, 3.669, 10.802], [3.419, 1.319, 12.376], [7.159, 0.367, 10.062], [4.228, 0.771, 6.282], [3.615, 0.023, 8.637], [0.824, 6.5, 10.32], [8.544, 1.323, 6.398], [1.654, 8.799, 6.903], [7.317, 7.693, 6.38], [6.32, 3.353, 6.435], [6.682, 4.507, 11.824], [6.753, 3.369, 10.613], [10.498, 6.438, 8.824], [5.371, 4.549, 12.785], [1.443, 3.644, 9.351], [3.289, 8.769, 6.734], [4.272, 9.977, 7.252], [6.797, 8.396, 10.29], [9.907, 2.726, 10.832], [8.828, 4.553, 17.302], [1.027, 1.058, 6.114], [5.594, 3.097, 9.492], [3.034, 5.487, 8.299], [4.62, 1.944, 10.027], [7.544, 6.204, 7.022], [6.809, 5.969, 11.139], [8.376, 9.32, 8.263], [3.796, 0.859, 10.863], [7.855, 1.554, 14.228], [3.107, 3.1, 7.409], [0.102, 6.146, 7.244], [7.594, 2.522, 5.85], [7.888, 10.376, 5.983], [8.455, 1.251, 12.636], [9.104, 5.886, 6.715], [1.35, 9.315, 8.444], [1.906, 1.706, 12.853], [9.652, 0.224, 10.348], [0.606, 7.865, 11.053], [2.081, 4.222, 7.944], [1.308, 1.248, 7.719], [0.946, 4.78, 6.936], [2.177, 1.953, 5.336], [4.233, 9.152, 15.297], [8.712, 1.345, 8.043], [6.378, 9.769, 11.002], [7.343, 9.203, 6.983], [6.665, 4.953, 6.442], [6.285, 1.821, 14.51], [1.139, 9.95, 5.856], [4.779, 10.076, 11.057], [3.765, 5.771, 9.67], [8.544, 0.18, 9.167], [5.803, 9.532, 7.374], [6.145, 2.661, 7.913], [0.892, 7.412, 6.594], [7.179, 6.339, 8.601], [7.973, 4.317, 12.762], [2.461, 6.137, 10.555], [9.73, 1.309, 11.576], [2.012, 0.276, 8.831], [4.918, 3.121, 5.598], [0.225, 5.174, 11.129], [10.025, 1.533, 5.754], [2.193, 0.777, 10.341], [9.632, 5.916, 16.629], [4.699, 4.441, 9.746], [3.613, 2.255, 6.108], [4.806, 6.992, 9.659], [6.807, 9.661, 12.578], [2.077, 9.643, 21.815], [9.083, 7.972, 22.946], [0.344, 5.535, 21.337], [2.607, 4.052, 17.59], [9.113, 2.665, 20.775], [9.182, 2.589, 16.954], [9.092, 4.546, 21.843], [5.536, 2.431, 16.444], [5.606, 8.004, 19.232], [7.333, 6.727, 23.074], [3.912, 1.365, 16.639], [7.303, 1.05, 20.508], [5.581, 1.579, 22.52], [9.674, 8.676, 13.156], [5.521, 1.824, 18.668], [2.178, 1.642, 18.957], [3.835, 6.108, 19.35], [6.632, 4.853, 15.365], [3.824, 0.244, 22.353], [7.325, 0.243, 22.364], [5.58, 7.98, 22.939], [3.689, 8.837, 19.37], [3.861, 3.651, 20.122], [7.432, 8.806, 19.57], [2.143, 10.15, 17.428], [3.835, 9.166, 23.656], [8.717, 7.022, 17.43], [9.083, 1.576, 22.536], [0.565, 0.413, 18.468], [2.306, 2.943, 16.003], [3.82, 0.362, 18.504], [3.844, 5.538, 21.336], [5.477, 4.253, 17.705], [2.082, 1.58, 22.518], [7.004, 6.133, 19.35], [2.072, 7.073, 21.139], [6.918, 5.621, 17.445], [3.97, 1.047, 20.537], [9.179, 9.937, 18.161], [7.421, 1.615, 16.938], [2.041, 2.598, 20.731], [5.594, 4.552, 21.833], [5.759, 7.246, 17.241], [0.322, 0.242, 22.363], [5.574, 7.072, 21.133], [3.833, 6.725, 23.076], [0.316, 6.42, 19.466], [0.329, 9.162, 23.664], [1.231, 8.334, 15.561], [7.376, 0.308, 18.611], [7.323, 9.164, 23.664], [0.494, 1.86, 16.798], [2.092, 4.55, 21.834], [0.334, 6.721, 23.082], [7.356, 3.595, 20.312], [7.348, 5.536, 21.335], [0.348, 3.617, 20.321], [8.252, 0.11, 14.822], [9.148, 1.933, 18.82], [5.582, 9.644, 21.804], [2.332, 9.835, 15.149], [0.663, 8.932, 19.242], [1.909, 6.419, 15.359], [9.327, 8.006, 19.19], [5.624, 2.566, 20.668], [2.079, 7.975, 22.944], [4.099, 6.284, 14.991], [0.658, 6.042, 16.933], [0.315, 1.037, 20.524], [9.086, 7.068, 21.138], [9.077, 9.639, 21.818], [2.123, 7.509, 18.952], [5.649, 9.827, 18.149], [1.151, 4.911, 13.109], [5.005, 4.847, 14.451], [4.412, 7.624, 16.128], [8.388, 9.667, 13.366], [4.224, 3.508, 15.29], [3.92, 4.53, 18.522], [9.237, 5.743, 15.084], [5.324, 10.186, 13.915], [3.008, 7.246, 17.136], [2.017, 1.503, 14.468], [0.81, 8.213, 12.792], [1.641, 3.21, 12.115], [2.026, 9.421, 13.288], [1.57, 4.379, 14.938], [8.149, 4.56, 14.43], [8.693, 2.851, 14.877], [1.362, 6.677, 13.502]]}, "structure_after_r2SCAN": {"cell_angstrom": [10.5, 10.5, 29.0], "elements": "Si O Si O O O O Si Si Si O Si Si O O O O O Si O O O Si Si O O Si O O Si Si O Si O O O O O Si O O Si O O O O O Si Si O O O O Si Si O O O O O O Si Si O O O O Si O Si O O O Hf Hf O Hf Hf O Hf Hf O O O O O O O O O Hf Hf Hf O O O O O O O Hf Hf Hf Hf O O O O Hf O O O Hf O O Hf O O O O O Hf O O O O O Hf O O O O Hf O Hf Hf Hf Hf O O O O O Hf O Li Al Al Al O Al O Li O O Al O O O Al O O", "tags": "111110010000110110011101010101100001001110000101001011000001110010111011222111211211211111222111121211121212111112122212112122121112111112111221111111111111111111", "positions_angstrom": [[6.415, 6.906, 9.902], [0.554, 1.025, 12.434], [0.702, 3.718, 10.779], [3.474, 1.436, 12.324], [7.177, 0.376, 10.07], [4.228, 0.771, 6.282], [3.615, 0.023, 8.637], [0.838, 6.526, 10.302], [8.544, 1.323, 6.398], [1.654, 8.799, 6.903], [7.317, 7.693, 6.38], [6.32, 3.353, 6.435], [6.756, 4.504, 11.742], [6.805, 3.383, 10.529], [10.498, 6.438, 8.824], [5.45, 4.52, 12.698], [1.434, 3.659, 9.34], [3.289, 8.769, 6.734], [4.272, 9.977, 7.252], [6.781, 8.412, 10.269], [9.912, 2.752, 10.79], [8.996, 4.665, 17.142], [1.027, 1.058, 6.114], [5.605, 3.099, 9.468], [3.034, 5.487, 8.299], [4.66, 1.923, 9.984], [7.544, 6.204, 7.022], [6.858, 5.993, 11.122], [8.376, 9.32, 8.263], [3.823, 0.872, 10.843], [7.974, 1.586, 14.173], [3.107, 3.1, 7.409], [0.102, 6.146, 7.244], [7.594, 2.522, 5.85], [7.888, 10.376, 5.983], [8.513, 1.242, 12.58], [9.104, 5.886, 6.715], [1.35, 9.315, 8.444], [1.949, 1.777, 12.789], [9.689, 0.232, 10.313], [0.689, 7.933, 10.968], [2.081, 4.222, 7.944], [1.308, 1.248, 7.719], [0.946, 4.78, 6.936], [2.177, 1.953, 5.336], [4.384, 9.255, 15.154], [8.712, 1.345, 8.043], [6.399, 9.776, 11.006], [7.343, 9.203, 6.983], [6.665, 4.953, 6.442], [6.403, 1.855, 14.423], [1.139, 9.95, 5.856], [4.806, 10.097, 11.088], [3.767, 5.754, 9.674], [8.544, 0.18, 9.167], [5.803, 9.532, 7.374], [6.145, 2.661, 7.913], [0.892, 7.412, 6.594], [7.179, 6.339, 8.601], [8.067, 4.292, 12.64], [2.461, 6.1, 10.56], [9.779, 1.33, 11.521], [2.012, 0.276, 8.831], [4.918, 3.121, 5.598], [0.209, 5.22, 11.122], [10.025, 1.533, 5.754], [2.215, 0.783, 10.338], [9.786, 6.023, 16.437], [4.691, 4.422, 9.755], [3.613, 2.255, 6.108], [4.807, 6.975, 9.669], [6.883, 9.663, 12.562], [2.278, 9.748, 21.642], [9.284, 8.077, 22.773], [0.545, 5.64, 21.164], [2.746, 4.169, 17.48], [9.316, 2.77, 20.614], [9.358, 2.71, 16.826], [9.293, 4.651, 21.67], [5.697, 2.516, 16.341], [5.797, 8.106, 19.059], [7.535, 6.832, 22.9], [4.072, 1.448, 16.499], [7.491, 1.148, 20.337], [5.782, 1.685, 22.347], [9.795, 8.759, 13.084], [5.699, 1.924, 18.507], [2.366, 1.742, 18.794], [4.036, 6.22, 19.185], [6.783, 4.898, 15.232], [4.025, 0.349, 22.18], [7.526, 0.349, 22.191], [5.781, 8.085, 22.766], [3.886, 8.944, 19.238], [4.058, 3.76, 19.956], [7.624, 8.907, 19.404], [2.318, 10.226, 17.302], [4.036, 9.271, 23.483], [8.893, 7.141, 17.244], [9.285, 1.681, 22.363], [0.738, 0.521, 18.319], [2.469, 3.046, 15.896], [3.995, 0.45, 18.355], [4.045, 5.644, 21.163], [5.647, 4.363, 17.571], [2.284, 1.685, 22.345], [7.198, 6.23, 19.173], [2.273, 7.178, 20.966], [7.084, 5.722, 17.273], [4.158, 1.159, 20.374], [9.369, 10.029, 17.988], [7.605, 1.729, 16.809], [2.241, 2.706, 20.561], [5.795, 4.657, 21.66], [5.952, 7.356, 17.065], [0.524, 0.347, 22.19], [5.775, 7.177, 20.96], [4.034, 6.83, 22.903], [0.518, 6.53, 19.287], [0.53, 9.267, 23.491], [1.413, 8.432, 15.447], [7.566, 0.392, 18.448], [7.524, 9.27, 23.491], [0.655, 1.967, 16.671], [2.294, 4.655, 21.661], [0.535, 6.826, 22.909], [7.557, 3.697, 20.147], [7.55, 5.641, 21.162], [0.547, 3.724, 20.154], [8.37, 0.145, 14.774], [9.338, 2.018, 18.671], [5.783, 9.75, 21.631], [2.484, 9.936, 15.004], [0.839, 9.048, 19.117], [2.095, 6.519, 15.215], [9.515, 8.108, 19.008], [5.823, 2.673, 20.5], [2.28, 8.08, 22.771], [4.284, 6.381, 14.841], [0.81, 6.124, 16.739], [0.509, 1.153, 20.363], [9.287, 7.174, 20.965], [9.278, 9.744, 21.645], [2.311, 7.645, 18.797], [5.832, 9.929, 17.988], [1.251, 5.022, 13.007], [5.149, 4.917, 14.346], [4.592, 7.727, 15.968], [8.485, 9.712, 13.307], [4.375, 3.604, 15.212], [4.091, 4.645, 18.362], [9.363, 5.806, 14.905], [5.482, 10.324, 13.877], [3.206, 7.342, 16.992], [2.086, 1.585, 14.4], [0.925, 8.317, 12.688], [1.646, 3.272, 12.073], [2.154, 9.532, 13.143], [1.752, 4.468, 14.804], [8.289, 4.596, 14.286], [8.836, 2.895, 14.756], [1.502, 6.783, 13.385]]}, "run_times": ["melt and quench of 2 cells with the learned potential PET-MAD, 64 runs (162 atoms): 2,732 to 5,122 s each on 4 vCPUs (AMD EPYC, Intel Xeon).", "r²SCAN relaxation, 128 runs (162 atoms): 128 to 1,038 s each on 16 vCPUs (AMD EPYC, Intel Xeon).", "HSE06 single point, 4 runs (162 atoms): 562 to 957 s each on 16 vCPUs (AMD EPYC, Intel Xeon)."]}